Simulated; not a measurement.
{"formula": "Ba3Mn2ScO9", "space_group": "P6_3/mmc", "property": "orbital make-up of the electronic states", "method": {"name": "r²SCAN+U (U = 1.7 eV on Mn), with Löwdin's projections of the states", "program": "our DFT code", "known_error": "In our tests on eleven compounds of Cr to Ni, VASP's U, which acts on other orbitals than our DFT code's, gave the d states 1 to 9 points more of the valence edge, in one made the lowest empty state another band's, and moved the d states' centre up by up to 0.4 eV and the anion's p down by up to 0.6 in the five where those were compared, while another choice of orbitals often changes a share by 10 to 60% of itself."}, "notes": ["Our DFT code projects the states on free atoms' orbitals, made orthogonal by Löwdin's method, and our own script averages over energy, so counts and shares are approximate.", "The remaining notes are on the crystal's structure and ground state.", "r²SCAN+U can choose the wrong magnetic order, or give one to a crystal that really has none."], "caution": "The crystal's structure or ground state is in some doubt; see the notes after the results.", "structure": {"cell": {"a": 5.737, "c": 13.977}, "sites": [["Ba", "2b", 0, 0, 0.25], ["Ba", "4f", "1/3", "2/3", 0.0921], ["Mn", "4f", "1/3", "2/3", 0.6575], ["Sc", "2a", 0, 0, 0], ["O", "6h", 0.5218, 0.0436, 0.25], ["O", "12k", 0.1738, 0.3476, 0.5853]], "relaxed_in": "r²SCAN+U (U = 1.7 eV on Mn)", "starting_structure": "a guess, made by putting other elements into another crystal's structure, and relaxing or resizing it with learned potentials"}, "values": {"filled_shells": null, "shares_at_the_fermi_level_percent": null}, "ground_state": {"method": "r²SCAN+U", "program": "our DFT code", "energy_above_hull_meV_per_atom": 4, "magnetic_order": "ferromagnetic"}, "notes_on_the_results": {"notes": ["A run for this analysis departs from the ground state's: a moment differs by 0.24 μB. So one of the two isn't converged, or they are in different states. For that reason its figures, which follow, don't count as the crystal's values. Filled states per atom, of the shells that this analysis covers, with their centre, and in brackets their mean energies around the 10% and the 90% mark: Ba 5p, 5.9 electrons at −10.26 eV (−10.57 to −9.03); Mn 3d, 4.8 electrons at −3.61 eV (−5.11 to −0.85); Sc 3d, 1.3 electrons at −2.49 eV (−4.84 to −0.94); O 2p, 5.1 electrons at −1.92 eV (−4.11 to −0.32). Energies are from the Fermi level, and states are counted down to −12 eV, or −17 for Ba 5p. A shell may have gaps between its marks, and a little weight in a distant band can pull either one far out. The d shell of Sc is wide enough to take in part of its neighbours' states, so its count can be too high. The U lowers the filled states of the shell that it acts on and raises the empty ones, so these figures depend on its size.", "A run for this analysis departs from the ground state's: a moment differs by 0.19 μB. So one of the two isn't converged, or they are in different states. For that reason its figures, which follow, don't count as the crystal's values. States at the Fermi level, per eV and per atom of each element: Ba 5d 0.037, Mn 3d 0.321, Sc 3d 0.020 and O 2p 0.530. So the states there are 2% Ba 5d, 11% Mn 3d, 84% O 2p and 2% in other orbitals. All the states, of both spins, per eV and atom: 0.377 at the Fermi level. Below it they average 1.091 over 0.3 eV and 1.047 over 1.5 eV, and above it 0.229 and 0.046. Averaged over about 0.1 eV, the curve that gives those means has 0.890 at its own Fermi level, so the figures at the Fermi level depend much on how the states are smeared and sampled. Within 1.5 eV of the Fermi level, and averaged over about 0.1 eV, that density is highest (1.51) at −0.55 eV, and stays above half of that from −1.18 to +0.03 eV. It is lowest (0.000) at the upper end of that range. The U lowers the filled states of the shell that it acts on and raises the empty ones, so these figures depend on its size.", "The remaining notes are on the crystal's structure and ground state.", "The electrons with a U may settle in several states, and this is the lowest that a search found in this cell.", "The ground state's Fermi level lies about 0.4 eV below a gap of about 2.6 eV, with 2 holes between them for every 30 atoms.", "The crystal comes out as a metal with its U, which suits insulators: a U favours moments, and an order of charges or orbitals that would open a gap can be missed."]}, "run_times": {"this_property": ["Our DFT code, r²SCAN+U single point with density of states, 4 runs (30 atoms, 845-point k-mesh for the density of states, spin-polarised): from 72 s (147 k-points) to 2.6 min (484 k-points) on 16 vCPUs (AMD EPYC), summing to 7.9 min.", "Of these, the runs added for the analysis of the shells (methods run: r²SCAN+U) used 70 vCPU-minutes.", "Of these, the runs added for the analysis of the Fermi level (methods run: r²SCAN+U) used 56 vCPU-minutes.", "A calculation may also rest on runs that weren't added for it."]}}